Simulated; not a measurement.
{"formula": "Na2SrCaCl6", "space_group": "R3", "property": "electric field gradients and quadrupole couplings", "method": {"name": "r²SCAN+rVV10", "program": "dft", "known_error": "In our tests on 74 crystals, 83 quadrupole couplings of various elements lay typically 10% from the measured ones, and within 25% four times in five, though small ones can be far off."}, "notes": ["The gradients are for atoms at rest. Vzz is the tensor's principal value of largest size. A coupling is the size of eQVzz/h, for the isotope's tabulated quadrupole moment Q (Stone, IAEA, INDC(NDS)-0833, 2021). A site's number counts its element's sites in the structure's order.", "The remaining notes are on the crystal's structure and ground state.", "The gap of a halide in r²SCAN+rVV10 is typically 25 to 35% too narrow, by our tests."], "caution": "Some of these results are doubtful; see the notes after them.", "structure": {"cell": {"a": 7.025, "c": 18.862}, "sites": [["Na", "3a", 0, 0, 0], ["Na", "3a", 0, 0, 0.4961], ["Sr", "3a", 0, 0, 0.2003], ["Ca", "3a", 0, 0, 0.6959], ["Cl", "9b", 0.0156, 0.7115, 0.5999], ["Cl", "9b", 0.0247, 0.3533, 0.764]], "relaxed_in": "r²SCAN+rVV10", "starting_structure": "a calculated one from the Alexandria database"}, "values": {"sites": {"Na1": {"Vzz_1e21_V_per_m2": 0.23, "asymmetry": 0.0, "isotope": "23Na", "quadrupole_coupling_size_MHz": 0.57, "highest_NQR_line_MHz": 0.285}, "Na2": {"Vzz_1e21_V_per_m2": 0.117, "asymmetry": 0.0, "isotope": "23Na", "quadrupole_coupling_size_MHz": 0.295, "highest_NQR_line_MHz": 0.147}, "Sr": {"Vzz_1e21_V_per_m2": 1.52, "asymmetry": 0.0, "isotope": "87Sr", "quadrupole_coupling_size_MHz": 11.2, "highest_NQR_line_MHz": 1.87}, "Ca": {"Vzz_1e21_V_per_m2": 0.29, "asymmetry": 0.0, "isotope": "43Ca", "quadrupole_coupling_size_MHz": 0.281, "highest_NQR_line_MHz": 0.06}, "Cl1": {"Vzz_1e21_V_per_m2": 2.16, "asymmetry": 0.85, "Vzz_axis": "at 76° to its shortest bond (to Na)", "isotope": "35Cl", "quadrupole_coupling_size_MHz": 4.26, "highest_NQR_line_MHz": 2.38}, "Cl2": {"Vzz_1e21_V_per_m2": 2.68, "asymmetry": 0.82, "Vzz_axis": "at 13° to its shortest bond (to Ca)", "isotope": "35Cl", "quadrupole_coupling_size_MHz": 5.3, "highest_NQR_line_MHz": 2.94}}}, "ground_state": {"method": "r²SCAN+rVV10", "program": "dft", "energy_above_hull_meV_per_atom": 35, "magnetic_order": "none"}, "notes_on_the_results": {"notes": ["By Löwdin's projections, Cl1's p orbital along the axis of Vzz holds 1.84 electrons, and the two across it 1.89 each on average; Cl2's p orbital along the axis of Vzz holds 1.83 electrons, and the two across it 1.89 each on average. These counts move charge from anions to cations, so they compare only between sites with like neighbours, and to about 0.03 electron. In our tests an imbalance of under 0.2 electron followed the gradient poorly.", "Where the asymmetry is near 1, Vzz's sign and axis say little."]}, "run_times": {"this_property": ["r²SCAN+rVV10 single point with electric field gradients (10 atoms, 162 k-points): 42 s on 4 vCPUs (Intel Xeon).", "r²SCAN+rVV10 single point (10 atoms, 162 k-points): 32 s on 4 vCPUs (Intel Xeon).", "Together these used 4.9 vCPU-minutes."]}}